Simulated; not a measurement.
{"formula": "C7H4AgBrO3", "space_group": "P2_1/c", "property": "orbital make-up of the electronic states", "method": {"name": "r²SCAN+rVV10, with Löwdin's projections of the states", "program": "our DFT code", "known_error": "In our tests on 61 crystals, our DFT code and VASP agreed within 0.05 eV on a centre and 1 point on a share nine times in ten, but another choice of orbitals often changes a share by 10 to 60% of itself, and typically moves a centre by 0.1 eV, or by 0.3 for an early metal's d and 0.7 for a metal's p."}, "notes": ["Our DFT code projects the states on free atoms' orbitals, made orthogonal by Löwdin's method, and our own script averages over energy, so counts and shares are approximate.", "A shell's centre is the mean energy of the middle 80% of its filled states, over all its element's atoms, and its marks are the means around their 10% and 90% points. Its count includes its share of the bonds, so a formally empty shell has one too.", "Energies are from the valence-band top, and states are counted down to −12 eV. A shell may have gaps between its marks, so its centre is a mean and needn't be a level. Weight in a distant band can pull a mark far out, and the centre too.", "The shares of the highest filled and the lowest empty state are means over any states that are degenerate with them. Those within 0.3 eV can differ, since a flatter band nearby can outweigh that state.", "The rest of the states lies in shells that aren't named, such as most elements' outer s, or in no orbital, as between the atoms. Most metals' empty p shells aren't projected on, so their neighbours' counts and shares take in part of that weight.", "These states are calculated without spin–orbit coupling, which would split Br 4p.", "The remaining notes are on the crystal's structure and ground state.", "r²SCAN+rVV10 puts Cu's and Ag's filled d levels too high, so such a compound's gap is typically 0.6 to 1.1 eV too narrow, and can close."], "caution": "Some of these results are doubtful; see the notes after them.", "structure": {"cell": {"a": 6.919, "b": 8.201, "c": 14.263, "beta": 116.02}, "sites": [["Ag", "4e", 0.0605, 0.029, 0.105], ["H", "4e", 0.0867, 0.1668, 0.3144], ["H", "4e", 0.2375, 0.7411, 0.7944], ["H", "4e", 0.3305, 0.5238, 0.1353], ["H", "4e", 0.3908, 0.5831, 0.4499], ["C", "4e", 0.1572, 0.196, 0.4843], ["C", "4e", 0.193, 0.536, 0.8762], ["C", "4e", 0.2205, 0.0264, 0.4733], ["C", "4e", 0.2535, 0.696, 0.8689], ["C", "4e", 0.3099, 0.5733, 0.0613], ["C", "4e", 0.3404, 0.7057, 0.4568], ["C", "4e", 0.3698, 0.7308, 0.0527], ["O", "4e", 0.0799, 0.217, 0.901], ["O", "4e", 0.1112, 0.0571, 0.2898], ["O", "4e", 0.1822, 0.2423, 0.5723], ["Br", "4e", 0.498, 0.6396, 0.6756]], "relaxed_in": "r²SCAN+rVV10", "starting_structure": "a measured one from the Crystallography Open Database"}, "values": {"filled_shells": {"Ag 4d": {"electrons_per_atom": 9.9, "centre_eV": -1.99, "lower_mark_eV": -3.3, "upper_mark_eV": -0.6}, "H 1s": {"electrons_per_atom": 0.6, "centre_eV": -6.74, "lower_mark_eV": -10.7, "upper_mark_eV": -3.9}, "C 2p": {"electrons_per_atom": 2.6, "centre_eV": -5.5, "lower_mark_eV": -10.1, "upper_mark_eV": -1.3}, "O 2p": {"electrons_per_atom": 4.7, "centre_eV": -4.48, "lower_mark_eV": -8.6, "upper_mark_eV": -1.2}, "Br 4p": {"electrons_per_atom": 5.0, "centre_eV": -2.94, "lower_mark_eV": -5.9, "upper_mark_eV": -1.2}}, "shares_within_0.3_eV_of_the_valence_band_top_percent": {"Ag 4d": 35, "C 2p": 29, "O 2p": 22, "Br 4p": 11, "the rest": 3}, "shares_within_0.3_eV_of_the_conduction_band_bottom_percent": {"C 2p": 75, "O 2p": 16, "Ag 4d": 1, "the rest": 7}, "shares_of_the_highest_filled_state_percent": {"Ag 4d": 32, "C 2p": 28, "O 2p": 22, "Br 4p": 16, "the rest": 2}, "shares_of_the_lowest_empty_state_percent": {"C 2p": 75, "O 2p": 17, "the rest": 7}}, "ground_state": {"method": "r²SCAN+rVV10", "program": "our DFT code", "energy_above_hull_meV_per_atom": 262, "magnetic_order": "none"}, "notes_on_the_results": {"notes": ["What a shell has below the lowest energy that is counted, as in the 2s bands of N, O and F, is left out, so its count can be short. That limit may run through a band here, so the marks and centres of H 1s and C 2p may depend on it.", "The remaining notes are on the crystal's structure and ground state.", "Its volume ends 6% smaller than in the measured structure from which it began. The calculation leaves out thermal and zero-point expansion."]}, "run_times": {"this_property": ["Our DFT code, r²SCAN+rVV10 single point with density of states (64 atoms, 36 k-points, 280-point k-mesh for the density of states): 2.2 min on 16 vCPUs (AMD EPYC)."]}}